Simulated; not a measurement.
{"formula": "WO3", "space_group": "Pbcn", "property": "electric field gradients and quadrupole couplings", "method": {"name": "r²SCAN", "program": "dft", "known_error": "In our tests on 74 crystals, 83 quadrupole couplings of various elements lay typically 10% from the measured ones, and within 25% four times in five, though small ones can be far off."}, "notes": ["The gradients are for atoms at rest. Vzz is the tensor's principal value of largest size. A coupling is the size of eQVzz/h, for the isotope's tabulated quadrupole moment Q (Stone, IAEA, INDC(NDS)-0833, 2021). A site's number counts its element's sites in the structure's order.", "Spin–orbit coupling is left out, which can move the gradients at and beside W. In our tests it moved some heavy elements' by next to nothing, and Bi's in Bi₂Se₃ by over half.", "We haven't compared a gradient at W with measurement, so the known error doesn't cover it.", "The remaining notes are on the crystal's structure and ground state.", "A measured crystal that otherwise matches it is reported with a distortion to a lower symmetry, which the calculated one lacks.", "The gap in r²SCAN is typically 20 to 30% too narrow, by our tests."], "values": {"sites": {"W": {"Vzz_1e21_V_per_m2": 15.4, "asymmetry": 0.8}, "O1": {"Vzz_1e21_V_per_m2": 5.64, "asymmetry": 0.1, "Vzz_axis": "at 19° to its shortest bond (to W)", "isotope": "17O", "quadrupole_coupling_size_MHz": 3.49, "highest_NQR_line_MHz": 1.05}, "O2": {"Vzz_1e21_V_per_m2": 3.51, "asymmetry": 0.51, "Vzz_axis": "at 16° to its shortest bond (to W)", "isotope": "17O", "quadrupole_coupling_size_MHz": 2.18, "highest_NQR_line_MHz": 0.624}, "O3": {"Vzz_1e21_V_per_m2": 2.37, "asymmetry": 0.28, "Vzz_axis": "at 20° to its shortest bond (to W)", "isotope": "17O", "quadrupole_coupling_size_MHz": 1.47, "highest_NQR_line_MHz": 0.434}}}, "structure": {"cell": {"a": 7.338, "b": 7.769, "c": 7.58}, "sites": [["W", "8d", 0.2482, 0.2181, 0.0279], ["O", "8d", 0.0004, 0.2206, 0.9655], ["O", "8d", 0.2144, 0.2424, 0.2594], ["O", "8d", 0.2181, 0.4948, 0.0122]], "relaxed_in": "r²SCAN", "starting_structure": "a calculated one from the Materials Project"}, "ground_state": {"method": "r²SCAN", "program": "dft", "energy_above_hull_meV_per_atom": 0, "magnetic_order": "none"}, "notes_on_the_results": {"notes": ["By Löwdin's projections, O1's p orbital along the axis of Vzz holds 1.54 electrons, and the two across it 1.68 each on average; O2's p orbital along the axis of Vzz holds 1.56 electrons, and the two across it 1.64 each on average; O3's p orbital along the axis of Vzz holds 1.57 electrons, and the two across it 1.62 each on average. These counts move charge from anions to cations, so they compare only between sites with like neighbours, and to about 0.03 electron. In our tests an imbalance of under 0.2 electron followed the gradient poorly."]}, "run_times": {"this_property": ["r²SCAN single point with electric field gradients (32 atoms, 96 k-points): 10 s on 16 vCPUs (AMD EPYC).", "r²SCAN single point (32 atoms, 96 k-points): 15 s on 16 vCPUs (AMD EPYC).", "Together these used 6.7 vCPU-minutes."]}}